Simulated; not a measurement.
{"series": "Loss of X from SnH3X as a radical, in the gas", "what_changes": "the ligand X", "about": "These values are gathered from the members' own records, and the series may have further members that aren't given here. A pair of members is compared in the methods that have both. The methods disagree on it if two put it in opposite orders, each by more than any stated margin, and it's otherwise too close to tell if one is within that margin. Signs are counted likewise. A percentage is null where the mean size is within the margin. Agreement between methods doesn't show that they're right.", "quantities": [{"quantity": "the reaction's enthalpy at 298 K, in kJ/mol", "methods_and_checks": ["Single points, in Gaussian bases, on PBE0-D3(BJ) structures, with shared vibrational and spin–orbit terms. CCSD(T) is in a triple-zeta basis, with MP2's correction to quadruple zeta. A member may never have been made. The check that follows covers only the members that are marked as within it. On 36 measured main-group bond enthalpies (nearly all to H, halogens or alkyls, and none of them to Ga or In), ωB97M-V is off by a mean of 10 kJ/mol (3.1%), and passes the marks that were set beforehand."], "members": [{"member": "SnH3Me (X = Me)", "note": "It's within the check.", "ωB97M-V": 288.4, "PBE0-D3(BJ)": 280.9, "r²SCAN-D4": 262.9, "ωB97M(2)": 293.4, "CCSD(T)": 288.1}, {"member": "SnH3Et (X = Et)", "note": "It's within the check.", "ωB97M-V": 267.8, "PBE0-D3(BJ)": 258.9, "r²SCAN-D4": 240.7, "ωB97M(2)": 274.8, "CCSD(T)": 271.9}, {"member": "SnH3(nPr) (X = nPr, propyl)", "note": "It's within the check.", "ωB97M-V": 270.9, "PBE0-D3(BJ)": 261.9, "r²SCAN-D4": 244.0, "ωB97M(2)": 278.3, "CCSD(T)": 275.6}, {"member": "SnH3(iPr) (X = iPr, isopropyl)", "note": "It's within the check.", "ωB97M-V": 252.7, "PBE0-D3(BJ)": 241.8, "r²SCAN-D4": 223.9, "ωB97M(2)": 261.6, "CCSD(T)": 260.4}, {"member": "SnH3(iBu) (X = iBu, isobutyl)", "note": "It's within the check.", "ωB97M-V": 273.6, "PBE0-D3(BJ)": 264.0, "r²SCAN-D4": 246.1, "ωB97M(2)": 280.3, "CCSD(T)": 277.7}, {"member": "SnH3(tBu) (X = tBu, tert-butyl)", "note": "It's within the check.", "ωB97M-V": 244.4, "PBE0-D3(BJ)": 230.0, "r²SCAN-D4": 213.0, "ωB97M(2)": 254.4, "CCSD(T)": 254.3}, {"member": "SnH3(CF3) (X = CF3, trifluoromethyl)", "note": "It's within the check.", "ωB97M-V": 281.6, "PBE0-D3(BJ)": 261.6, "r²SCAN-D4": 252.3, "ωB97M(2)": 281.0, "CCSD(T)": 278.2}, {"member": "SnH3(vinyl) (X = vinyl, vinyl)", "ωB97M-V": 315.1, "PBE0-D3(BJ)": 305.8, "r²SCAN-D4": 287.9, "ωB97M(2)": 321.8, "CCSD(T)": 317.4}, {"member": "SnH3Ph (X = Ph)", "ωB97M-V": 323.5, "PBE0-D3(BJ)": 312.3, "r²SCAN-D4": 292.9, "ωB97M(2)": 331.0, "CCSD(T)": 326.3}, {"member": "SnH3(SiH3) (X = SiH3, silyl)", "note": "It's within the check.", "ωB97M-V": 279.2, "PBE0-D3(BJ)": 272.7, "r²SCAN-D4": 259.2, "ωB97M(2)": 281.5, "CCSD(T)": 277.7}, {"member": "SnH3(SiMe3) (X = SiMe3, trimethylsilyl)", "note": "It's within the check.", "ωB97M-V": 289.5, "PBE0-D3(BJ)": 278.8, "r²SCAN-D4": 265.5, "ωB97M(2)": 290.9, "CCSD(T)": 288.3}, {"member": "SnH3F (X = F)", "note": "It's within the check.", "ωB97M-V": 489.4, "PBE0-D3(BJ)": 476.5, "r²SCAN-D4": 485.3, "ωB97M(2)": 490.8, "CCSD(T)": 487.9}, {"member": "SnH3Cl (X = Cl)", "note": "It's within the check.", "ωB97M-V": 388.5, "PBE0-D3(BJ)": 384.4, "r²SCAN-D4": 383.3, "ωB97M(2)": 388.0, "CCSD(T)": 381.6}, {"member": "SnH3Br (X = Br)", "note": "It's within the check.", "ωB97M-V": 324.7, "PBE0-D3(BJ)": 331.0, "r²SCAN-D4": 329.6, "ωB97M(2)": 335.1, "CCSD(T)": 331.2}, {"member": "SnH3I (X = I)", "note": "It's within the check.", "ωB97M-V": 259.9, "PBE0-D3(BJ)": 269.9, "r²SCAN-D4": 263.2, "ωB97M(2)": 273.3, "CCSD(T)": 269.0}, {"member": "SnH3(NCO) (X = NCO, isocyanato)", "ωB97M-V": 376.7, "PBE0-D3(BJ)": 373.3, "r²SCAN-D4": 362.7, "ωB97M(2)": 385.8, "CCSD(T)": 379.7}, {"member": "SnH3(NH2) (X = NH2, amido)", "ωB97M-V": 308.7, "PBE0-D3(BJ)": 299.0, "r²SCAN-D4": 288.1, "ωB97M(2)": 315.1, "CCSD(T)": 309.2}, {"member": "SnH3(NHMe) (X = NHMe, methylamido)", "ωB97M-V": 273.8, "PBE0-D3(BJ)": 262.9, "r²SCAN-D4": 250.0, "ωB97M(2)": 282.3, "CCSD(T)": 279.4}, {"member": "SnH3(NHtBu) (X = NHtBu, tert-butylamido)", "ωB97M-V": 282.3, "PBE0-D3(BJ)": 270.3, "r²SCAN-D4": 257.4, "ωB97M(2)": 290.4, "CCSD(T)": 287.6}, {"member": "SnH3(NMe2) (X = NMe2, dimethylamido)", "ωB97M-V": 248.3, "PBE0-D3(BJ)": 236.8, "r²SCAN-D4": 222.8, "ωB97M(2)": 258.2, "CCSD(T)": 256.8}, {"member": "SnH3(NEtMe) (X = NEtMe, ethylmethylamido)", "ωB97M-V": 247.2, "PBE0-D3(BJ)": 235.4, "r²SCAN-D4": 221.4, "ωB97M(2)": 256.8, "CCSD(T)": 256.1}, {"member": "SnH3(NEt2) (X = NEt2, diethylamido)", "ωB97M-V": 245.2, "PBE0-D3(BJ)": 233.2, "r²SCAN-D4": 218.9, "ωB97M(2)": 254.7, "CCSD(T)": 254.7}, {"member": "SnH3(NiPr2) (X = NiPr2, diisopropylamido)", "ωB97M-V": 245.3, "PBE0-D3(BJ)": 231.9, "r²SCAN-D4": 215.3, "ωB97M(2)": 252.4, "CCSD(T)": 251.0}, {"member": "SnH3(hmds) (X = hmds, bis(trimethylsilyl)amido)", "ωB97M-V": 335.3, "PBE0-D3(BJ)": 322.2, "r²SCAN-D4": 305.1, "ωB97M(2)": 344.2, "CCSD(T)": 343.8}, {"member": "SnH3(OH) (X = OH, hydroxo)", "ωB97M-V": 375.9, "PBE0-D3(BJ)": 364.7, "r²SCAN-D4": 364.1, "ωB97M(2)": 383.0, "CCSD(T)": 378.8}, {"member": "SnH3(OMe) (X = OMe, methoxo)", "ωB97M-V": 314.4, "PBE0-D3(BJ)": 300.2, "r²SCAN-D4": 295.6, "ωB97M(2)": 324.8, "CCSD(T)": 325.9}, {"member": "SnH3(OEt) (X = OEt, ethoxo)", "ωB97M-V": 315.5, "PBE0-D3(BJ)": 301.0, "r²SCAN-D4": 296.6, "ωB97M(2)": 327.3, "CCSD(T)": 329.0}, {"member": "SnH3(OiPr) (X = OiPr, isopropoxo)", "ωB97M-V": 323.9, "PBE0-D3(BJ)": 309.1, "r²SCAN-D4": 304.1, "ωB97M(2)": 334.0, "CCSD(T)": 334.9}, {"member": "SnH3(OtBu) (X = OtBu, tert-butoxo)", "ωB97M-V": 324.0, "PBE0-D3(BJ)": 308.8, "r²SCAN-D4": 303.3, "ωB97M(2)": 333.5, "CCSD(T)": 334.7}, {"member": "SnH3(OSiMe3) (X = OSiMe3, trimethylsiloxo)", "ωB97M-V": 393.4, "PBE0-D3(BJ)": 378.6, "r²SCAN-D4": 372.3, "ωB97M(2)": 403.2, "CCSD(T)": 404.6}, {"member": "SnH3(SH) (X = SH, sulfanyl)", "ωB97M-V": 305.2, "PBE0-D3(BJ)": 303.2, "r²SCAN-D4": 295.8, "ωB97M(2)": 308.2, "CCSD(T)": 302.6}, {"member": "SnH3(SMe) (X = SMe, methanethiolato)", "ωB97M-V": 281.3, "PBE0-D3(BJ)": 277.9, "r²SCAN-D4": 269.6, "ωB97M(2)": 285.9, "CCSD(T)": 282.4}], "agreement": {"margin": 4.0, "all methods": {"on_each_member's_sign": {"agree": 32, "disagree": 0}, "on_each_pair's_order": {"agree": 421, "disagree": 15, "too_close_to_tell": 60}}, "PBE0-D3(BJ) against ωB97M-V": {"on_each_member's_sign": {"agree": 32, "disagree": 0}, "on_each_pair's_order": {"agree": 441, "disagree": 7, "too_close_to_tell": 48}, "mean_difference": -9.58, "mean_absolute_difference_as_percent_of_the_mean_size": 3.5, "mean_absolute_difference_in_changes_between_members_as_percent_of_their_mean_size": 10.8}, "r²SCAN-D4 against ωB97M-V": {"on_each_member's_sign": {"agree": 32, "disagree": 0}, "on_each_pair's_order": {"agree": 438, "disagree": 11, "too_close_to_tell": 47}, "mean_difference": -20.4, "mean_absolute_difference_as_percent_of_the_mean_size": 6.9, "mean_absolute_difference_in_changes_between_members_as_percent_of_their_mean_size": 18.2}, "ωB97M(2) against ωB97M-V": {"on_each_member's_sign": {"agree": 32, "disagree": 0}, "on_each_pair's_order": {"agree": 451, "disagree": 0, "too_close_to_tell": 45}, "mean_difference": 7.2, "mean_absolute_difference_as_percent_of_the_mean_size": 2.4, "mean_absolute_difference_in_changes_between_members_as_percent_of_their_mean_size": 6.8}, "CCSD(T) against ωB97M-V": {"on_each_member's_sign": {"agree": 32, "disagree": 0}, "on_each_pair's_order": {"agree": 448, "disagree": 0, "too_close_to_tell": 48}, "mean_difference": 4.73, "mean_absolute_difference_as_percent_of_the_mean_size": 1.9, "mean_absolute_difference_in_changes_between_members_as_percent_of_their_mean_size": 10.3}}}, {"quantity": "the length of the bond that breaks, in Å", "methods_and_checks": ["Relaxed in PBE0-D3(BJ), in the DFT code. On 33 measured gas-phase bond lengths, PBE0-D3(BJ) is off by a mean of 0.009 Å (0.5%), and passes the marks that were set beforehand."], "members": [{"member": "SnH3Me (X = Me)", "PBE0-D3(BJ)": 2.14}, {"member": "SnH3Et (X = Et)", "PBE0-D3(BJ)": 2.151}, {"member": "SnH3(nPr) (X = nPr, propyl)", "PBE0-D3(BJ)": 2.149}, {"member": "SnH3(iPr) (X = iPr, isopropyl)", "PBE0-D3(BJ)": 2.163}, {"member": "SnH3(iBu) (X = iBu, isobutyl)", "PBE0-D3(BJ)": 2.154}, {"member": "SnH3(tBu) (X = tBu, tert-butyl)", "PBE0-D3(BJ)": 2.176}, {"member": "SnH3(CF3) (X = CF3, trifluoromethyl)", "PBE0-D3(BJ)": 2.206}, {"member": "SnH3(vinyl) (X = vinyl, vinyl)", "PBE0-D3(BJ)": 2.125}, {"member": "SnH3Ph (X = Ph)", "PBE0-D3(BJ)": 2.133}, {"member": "SnH3(SiH3) (X = SiH3, silyl)", "PBE0-D3(BJ)": 2.561}, {"member": "SnH3(SiMe3) (X = SiMe3, trimethylsilyl)", "PBE0-D3(BJ)": 2.573}, {"member": "SnH3F (X = F)", "PBE0-D3(BJ)": 1.928}, {"member": "SnH3Cl (X = Cl)", "PBE0-D3(BJ)": 2.336}, {"member": "SnH3Br (X = Br)", "PBE0-D3(BJ)": 2.482}, {"member": "SnH3I (X = I)", "PBE0-D3(BJ)": 2.686}, {"member": "SnH3(NCO) (X = NCO, isocyanato)", "PBE0-D3(BJ)": 2.025}, {"member": "SnH3(NH2) (X = NH2, amido)", "PBE0-D3(BJ)": 2.036}, {"member": "SnH3(NHMe) (X = NHMe, methylamido)", "PBE0-D3(BJ)": 2.03}, {"member": "SnH3(NHtBu) (X = NHtBu, tert-butylamido)", "PBE0-D3(BJ)": 2.032}, {"member": "SnH3(NMe2) (X = NMe2, dimethylamido)", "PBE0-D3(BJ)": 2.032}, {"member": "SnH3(NEtMe) (X = NEtMe, ethylmethylamido)", "PBE0-D3(BJ)": 2.04}, {"member": "SnH3(NEt2) (X = NEt2, diethylamido)", "PBE0-D3(BJ)": 2.038}, {"member": "SnH3(NiPr2) (X = NiPr2, diisopropylamido)", "PBE0-D3(BJ)": 2.036}, {"member": "SnH3(hmds) (X = hmds, bis(trimethylsilyl)amido)", "PBE0-D3(BJ)": 2.044}, {"member": "SnH3(OH) (X = OH, hydroxo)", "PBE0-D3(BJ)": 1.974}, {"member": "SnH3(OMe) (X = OMe, methoxo)", "PBE0-D3(BJ)": 1.97}, {"member": "SnH3(OEt) (X = OEt, ethoxo)", "PBE0-D3(BJ)": 1.969}, {"member": "SnH3(OiPr) (X = OiPr, isopropoxo)", "PBE0-D3(BJ)": 1.97}, {"member": "SnH3(OtBu) (X = OtBu, tert-butoxo)", "PBE0-D3(BJ)": 1.969}, {"member": "SnH3(OSiMe3) (X = OSiMe3, trimethylsiloxo)", "PBE0-D3(BJ)": 1.957}, {"member": "SnH3(SH) (X = SH, sulfanyl)", "PBE0-D3(BJ)": 2.408}, {"member": "SnH3(SMe) (X = SMe, methanethiolato)", "PBE0-D3(BJ)": 2.396}]}]}